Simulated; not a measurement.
{"formula": "MnTl2SiPo4", "space_group": "I-42m", "property": "refractive index and optical absorption", "method": {"name": "r²SCAN+rVV10 by independent particles, moved to HSE06's gap, without excitons, local fields, phonons or spin–orbit coupling", "program": "dft", "known_error": "In our test on PbTe, whose gap spin–orbit coupling nearly closes, this method falsely made it a solar cell of 28% efficiency."}, "notes": ["Spin–orbit coupling, which is left out, may change the gap and this spectrum.", "HSE06 can hold up moments and open a false gap in a compound that is really a metal, as many with one d electron or a mixed valence are.", "The onsets share the error of HSE06's gap. In our tests on 44 magnetic insulators of 3d metals, HSE06 missed the measured gap, mostly an edge of absorption, by 0.7 eV on average, and was usually too wide.", "The remaining notes are on the crystal's structure and ground state.", "Nearly all the compounds of Po from which the hull is built are copies of like elements' compounds, so a missing competing phase is likelier than usual.", "The ground state's band edges weren't searched for again with spin–orbit coupling, so its gap with that may be too wide. The ground state's two gaps alone don't show whether spin–orbit coupling has inverted the bands.", "Without spin–orbit coupling, the gap in r²SCAN+rVV10 of a compound of Pb, Bi or Po can be far wider than the real one, as it is in PbTe and Bi₂Te₃.", "With spin–orbit coupling a gap in r²SCAN+rVV10 is usually too narrow, unless the bands are inverted, so it needn't be nearer the real one than the gap without.", "r²SCAN+rVV10 can choose the wrong magnetic order, or give one to a crystal that really has none."], "caution": "Some of these results are doubtful; see the notes after them.", "values": {"refractive_index_at_long_wavelengths": 3.8, "electronic_permittivity": 14.4, "refractive_index_at_589_nm": 4.5, "refractive_index_at_589_nm_by_polarisation": {"across c": 4.37, "along c": 4.75}, "birefringence_at_long_wavelengths": 0.028, "birefringence_at_589_nm": 0.384, "abbe_number": null, "onset_of_direct_absorption_at_1_per_μm_eV": 0.99, "onset_above_band_gap_eV": 0.48, "onset_of_direct_absorption_at_10_per_μm_eV": 1.46, "direct_absorption_at_589_nm_per_μm": 29, "efficiency_of_an_ideal_solar_cell_0.5_μm_thick_by_direct_absorption_percent": 11.6}, "structure": {"cell": {"a": 8.617, "c": 7.021}, "sites": [["Mn", "2a", 0, 0, 0], ["Tl", "4c", 0, 0.5, 0], ["Si", "2b", 0, 0, 0.5], ["Po", "8i", 0.1731, 0.1731, 0.2705]], "relaxed_in": "r²SCAN+rVV10", "starting_structure": "a guess, made by putting other elements into a structure that learned potentials had estimated from like compounds, and scaling its cell"}, "ground_state": {"method": "r²SCAN+rVV10", "program": "dft", "energy_above_hull_meV_per_atom": 33, "magnetic_order": "antiferromagnetic"}, "notes_on_the_results": {"notes": ["Spin–orbit coupling takes much of r²SCAN+rVV10's gap, so this spectrum, which lacks it, may be far from the real one.", "Every transition is moved up by 0.08 eV, which makes the least direct gap 0.52 eV, as in HSE06. That is also its band gap.", "The transition across r²SCAN+rVV10's least direct gap is forbidden or nearly so: its Kane energy 2|p|²/m is under 0.01 eV. The first transition at that point whose mean Kane energy is 1 eV or more lies 0.53 eV higher.", "Direct absorption that is under 1 per μm, but can still matter in a thick piece, begins at the least direct gap of 0.52 eV.", "Some polarisation reaches 1 per μm at 0.97 eV, and at 1.24 eV all of them do, a spread of 0.27 eV. By axis, it is first reached at 0.97 eV across c and 1.24 eV along c.", "Up to 8 eV, the mean ε₂, smoothed by 0.1 eV, has a peak of 18 at 3.0 eV.", "Light of 589 nm lies above the direct gap, so the index there is the real part of a complex one, which we haven't tested and which can change fast with the wavelength. The mean index doesn't rise from 656 nm to 486, where it is 4.55 and 4.20, so it has no Abbe number.", "Sunlight (AM1.5G) offers 66.3 mA/cm² above the band gap of 0.52 eV, of which a film 500 nm thick on a mirror, with no reflection at its front, absorbs 50.4. With only the radiative loss of a perfect absorber with that gap, a film's efficiency would be 11.6%.", "In a magnet one shift for all transitions is crude, and those within an ion's own shell, which colour many such crystals, are missing. With Tl and Po, spin–orbit coupling could lower the edge by anything from almost nothing to about 1.2 eV, and no value from this spectrum is corrected for that. If p, d or f levels of Tl and Po form a band edge, spin–orbit coupling mixes them, which can brighten a weak or forbidden transition, though not one that parity forbids, and can shrink the spread between polarisations."]}, "run_times": {"this_property": ["HSE06 single point with band energies (16 atoms, 3×3×3 k-mesh, bands at 4 k-points, spin-polarised): 1.7 min on 32 vCPUs (Intel Xeon).", "HSE06 single point (16 atoms, 3×3×3 k-mesh, spin-polarised): 91 s on 16 vCPUs (Intel Xeon).", "r²SCAN+rVV10 single point with independent-particle optics, 2 runs (16 atoms, 96 k-points, spin-polarised): 48 s (1 k-point for the optics, 32 empty bands) and 24 min (100 empty bands, k·p interpolation between the k-points) on 16 vCPUs.", "Together these used 7.9 vCPU-hours."]}}